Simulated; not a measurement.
{"formula": "Y3TaO7", "space_group": "C222_1", "property": "barrier to an ion's migration", "of": {"ion": "Y", "charge": 3, "mechanism": "vacancy", "path": "the easiest"}, "method": {"name": "r²SCAN in a supercell, on paths from nudged elastic bands in the learned potential PET-MAD", "program": "The DFT code, with UPET 0.3.1 and ASE 3.30 for the paths"}, "notes": ["The barrier is the least energy, above the lowest form of one isolated vacancy, at which the hops that were found join into an endless path. The energy to make the vacancy, its binding to other defects, and zero-point motion are left out.", "The supercell has 88 atoms and repeats every 10.6 Å, with the crystal's lattice held. The vacancy is made by removing Y³⁺, against a uniform background charge, so no polaron goes with it. A real vacancy may take a lower charge than that.", "The potential's own values come from structures that the learned potential PET-MAD relaxed and DFT didn't. The potential was trained on r²SCAN, and has no notion of charge.", "The limiting hop is that of DFT's path, and needn't be the one that sets the potential's own barrier.", "Within one search, any second potential only recalculates the energies, with no atom moved, and its figures aren't given here.", "An element's sites are numbered in the order in which the structure lists them.", "Fixed settings of the search for hops, unless a run says otherwise: BFGS relaxes the defect's forms to 0.015 eV/Å or for 150 steps, whichever comes first. A band starts with 5 to 9 images between its ends, and has springs of 1 eV/Å² and the improved tangent. FIRE moves it to 0.3 eV/Å or for 25 steps, and then, with its top image climbing and looser limits for the others, to 0.04 eV/Å or for 80 steps. A band that passes a resting place is split there. A top image that hasn't settled is then moved on its own, by BFGS. A hop is given up if its ends relax to other places, if over 0.12 eV/Å is left on its top image, or if an atom jumps over 2.2 Å between images. In a larger cell BFGS relaxes each form and saddle to 0.01 eV/Å or for 110 steps, with a saddle kept from moving along its band. Any band still running 120 minutes into the search is stopped, and so is any relaxation at 180 minutes.", "Fixed settings of DFT's correction of a hop: it takes up to 10 quasi-Newton steps, which start from the potential's force constants and move no atom over 0.2 Å. They end once the next is predicted to change the energy by under 0.02 eV, or 0.06 after the last that is allowed, and that change is added. A saddle whose first forces reach 0.15 eV/Å (rms) is also tested by a step off it, if any step is left.", "The values leave out spin–orbit coupling.", "The remaining notes are on the crystal's structure and ground state.", "In a wide-gap oxide of Ti, V, Nb, Ta, Mo or W, the gap in r²SCAN is typically 0 to 15% below the measured edge of absorption, by our tests."], "caution": "Some of these results are doubtful; see the notes after them.", "structure": {"cell": {"a": 7.505, "b": 10.491, "c": 7.432}, "sites": [["Y", "4a", -0.0324, 0, 0], ["Y", "8c", 0.2328, 0.2675, 0.2579], ["Ta", "4a", 0.4982, 0, 0], ["O", "4b", 0, 0.1396, 0.25], ["O", "4b", 0, 0.433, 0.25], ["O", "4b", 0, 0.8712, 0.25], ["O", "8c", 0.1804, 0.3717, 0.5425], ["O", "8c", 0.2046, 0.3772, 0.9755]], "relaxed_in": "r²SCAN", "starting_structure": "a measured one from the Crystallography Open Database"}, "values": {"barrier_eV": 2.43, "path_crosses_the_crystal": "along c", "hops_calculated_in_DFT": [{"between": "Y1 and Y2", "length_Å": 3.77, "saddle_above_the_lowest_form_eV": 2.15}, {"between": "Y1 and Y2", "length_Å": 3.57, "direction": "along ⟨111⟩", "saddle_above_the_lowest_form_eV": 2.43}, {"between": "Y2 and Y2", "length_Å": 3.74, "saddle_above_the_lowest_form_eV": 2.49}, {"between": "Y2 and Y2", "length_Å": 4.01, "direction": "along a", "saddle_above_the_lowest_form_eV": 2.68}], "neighbours_of_the_moving_ion": {"at_the_limiting_saddle": "4 O at 2.08 to 2.25 Å, 2 more O at 2.80 to 2.93 Å and 1 Y at 3.10 Å", "nearest_other_atom_there": "Ta at 3.21 Å", "nearest_O_there_had_they_not_moved": "1.35 to 2.92 Å", "nearest_O_when_it_is_on_its_lattice_site": "7 at 2.20 to 2.46 Å"}, "by_the_learned_potential_alone": {"barrier_without_size_correction_eV": null, "energies_along_the_limiting_hop_without_size_correction_eV": [0.0, 0.21, 1.68, 2.41, 2.31, 2.0, 1.34, 0.55, 0.38], "limiting_hop_bows_by_Å": 0.4}}, "ground_state": {"method": "r²SCAN", "program": "dft", "energy_above_hull_meV_per_atom": 0, "magnetic_order": "none"}, "notes_on_the_results": {"notes": ["As the potential relaxes it in this supercell, without DFT, the vacancy is lowest at Y1. It is 0.31 eV higher at Y2.", "The barrier isn't corrected for the strain between the defect and its periodic copies, which is often worth 0.1 eV. The potential's correction, from a cell of 176 atoms (12.9 Å), wasn't applied, since its energies, on structures that it relaxed and DFT didn't, shift there against each other by up to 0.37 eV, which is more than strain would explain, so the cell's size may matter more than usual. By a sum over point charges, the charge's interaction with its copies makes the barrier too high by about 1.3 eV divided by the static permittivity, which wasn't calculated.", "On the potential's vacancy and saddle, r²SCAN found forces of 0.13 eV/Å (rms). Relaxing them in r²SCAN moved atoms by up to 0.13 Å. That took 1 step for the vacancy and 1 step for the saddle.", "Joining hops into one network in all three directions takes 2.49 eV, by a calculation that rests partly on structures which only the potential relaxed.", "The potential's own barrier has no value, since the vacancy's forms shift against each other by 0.26 eV between supercells of 88 and 176 atoms. Taken as they stand, its energies give 2.30 eV in this supercell.", "The search follows a limited number of forms and hops, and can miss a lower path. Of 10 candidate hops, 8 were followed to a saddle."]}, "run_times": {"this_property": ["The learned potential PET-MAD, relaxations and nudged elastic bands for a vacancy's hops (87 atoms, at least 8 paths, minima and saddles relaxed again with 175 atoms): 27 min on 16 vCPUs (AMD EPYC).", "The learned potential PET-MAD, finite-difference Hessian to precondition DFT's steps, 5 runs (87 atoms): 82 s to 2.4 min each on 4 vCPUs (AMD EPYC), summing to 9.6 min.", "r²SCAN single point, 12 runs (87 atoms, 1 k-point, charged cell): 14 to 19 s each on 4 vCPUs (AMD EPYC), summing to 3.5 min.", "Together these used 8.0 vCPU-hours."]}}